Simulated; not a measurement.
{"fragment": "PH", "formula": "PH", "face": "CsCl-type RuSi(110)", "about": "Part of a network of reactions for the thermal atomic layer deposition of RuSi on itself. The slab was cut from the crystal at rev-vdW-DF2's lattice (a = 2.931 Å), and is 6.3 Å thick, with its lowest 50% of atoms held and Ru and Si outermost. In rev-vdW-DF2 it had the lowest surface energy of 8 endings of 5 low-index faces that aren't polar, each in its smallest cell, at chemical potentials midway between those of the film's equilibria with its two neighbouring solids. In rev-vdW-DF2's tests of this slab with Cl, CO and an adatom, a finer k-mesh than the energies' moved an energy of adsorption by up to 0.03 eV (1.5%), a wider cell (where the site was the same) by 0.02 eV (1.1%), and more held layers by 0.04 eV (2.2%), where the percentages are of those energies' mean size. The film is taken to be this form of the crystal, though it may grow in another, or be amorphous.", "method": "Plane-wave PAW DFT. rev-vdW-DF2 made the structures and vibrations, from starts that learned potentials proposed, and r²SCAN+rVV10, optB88-vdW and RPBE are single points on those structures. optB88-vdW is close kin to rev-vdW-DF2, so their agreement shows little, and RPBE has no dispersion, so it binds large fragments too weakly. A star marks what is adsorbed. Each fragment is alone in its cell on a clean face, where a film that grows is crowded and rough. Energies are electronic, with no zero-point energy unless they say so. The slab is Ru32Si32, with its lowest 32 atoms held, in a cell of 0.97 nm² by 22.5 Å, with a dipole correction. Its k-mesh is 2×2 shifted for structures and 3×3 for energies, which are extrapolated from a Gaussian smearing of 0.2 eV. Each energy had a search for lower electronic states. rev-vdW-DF2's also tested for a magnet, and the other methods have spin only where it found one. Free molecules and solids were relaxed in rev-vdW-DF2 too, in cells and meshes of their own, and each method has one cutoff for them and the slab. Atoms count as bonded within 1.22 times the sum of their covalent radii plus 0.1 Å, and hollows of different stacking aren't told apart. Wavenumbers are with the slab held still, so by the reduced mass the stretch of a bond to one of its atoms is too low, by up to about half where that atom is much the lighter.", "search": "The learned potential PET-MAD relaxed 32 starts, which were made by docking it at random sites. It then tried 16 changes to the lowest. Another learned potential relaxed 48 more starts. DFT relaxed 4 of the proposed structures.", "known_errors": ["Against 9 binding energies of H, O and small molecules on Ru, Rh and Ir, derived from measurements, the mean absolute error was 0.33 eV (29% of the mean size) in rev-vdW-DF2, 0.49 (43%) in r²SCAN+rVV10, 0.33 (29%) in optB88-vdW and 0.29 (25%) in RPBE. In rev-vdW-DF2, all of them were too strong. RPBE's error is mostly that of NH₃ and two alkanes, which it binds too weakly or not at all. In rev-vdW-DF2, 7 differences between them of over 0.2 eV (0.61 on average) were 25% off, and 100% had the right sign. So rev-vdW-DF2 missed our pass mark (0.2 eV and 25%, with differences under 50% off and 85% right in sign). Trends between faces are barely tested. No measured case had a halogen, a precursor or a large ligand, or was on Mo or a compound.", "A random 75 early fragments were searched again, about three times as hard and from another seed. In rev-vdW-DF2 that found a state over 0.1 eV lower (3% of a mean formation energy) in 6 of them, by at most 0.8 eV. The larger ones among them had had about 50 to 65 starts on PET-MAD, where later ones have 112."], "first_starts_that_became_something_else_on_PET-MAD": {"H* + P*": 7}, "formation_energy_eV": {"reaction": "PH3(g) → PH* + H2(g)", "rev-vdW-DF2": -0.9, "r²SCAN+rVV10": -0.95, "optB88-vdW": -0.79, "RPBE": -0.37, "range": "0.58 eV, 77% of their mean size (0.16 eV without RPBE)", "signs": "agree"}, "in_rev-vdW-DF2": {"bonded": "P to 2 Ru and 1 Si; H to 1 Ru", "bonds_to_the_slab_Å": {"P1–Si(s)": [2.25], "P1–Ru(s)": [2.38, 2.58], "H2–Ru(s)": [1.77]}, "own_bonds_Å": {"P1–H2": 1.64}, "bader_charge_e": -0.54, "bader_charges_e": {"P1": -0.35, "H2": -0.19}, "work_function_eV": {"clean": 5.14, "with_it": 5.09}, "d_band_centre_of_the_bonded_atoms_when_clean_eV": -1.33, "largest_move_of_a_slab_atom_Å": 0.23, "wavenumbers_cm-1": "172 235 312 463 892 1427", "poses_and_their_eV_above_it_on_the_structures_mesh": [["P to 2 Ru and 1 Si; H to 1 Ru", 0.0], ["P to 2 Ru and 1 Si", 0.05], ["P to 2 Ru and 1 Si", 0.09], ["P to 2 Ru and 2 Si", 0.52]], "structure_Å": "P1 0.00 0.00 1.70; H2 -1.43 -0.81 1.69; Si(s) 1.09 -1.05 0.03; Ru(s) -0.03 1.57 -0.09; Ru(s) -1.70 -0.81 -0.06"}, "run_times": ["a search for a fragment's poses with the learned potential PET-MAD (66 atoms): 60 s on 16 vCPUs (AMD EPYC).", "relaxations with a learned potential, and not DFT (66 atoms): 5 s on one shared H100.", "rev-vdW-DF2 relaxation of a slab, 5 runs (64 to 66 atoms): 22 to 121 s each on 16 vCPUs (AMD EPYC, Intel Xeon).", "rev-vdW-DF2 single point on a slab, with a search for lower electronic states, 3 runs (64 to 66 atoms): 13 to 184 s each on 16 vCPUs (AMD EPYC, Intel Xeon).", "r²SCAN+rVV10 single point on a slab, with a search for lower electronic states, 2 runs (64 to 66 atoms): 57 to 62 s each on 16 vCPUs (AMD EPYC).", "optB88-vdW single point on a slab, with a search for lower electronic states, 2 runs (64 to 66 atoms): 25 to 117 s each on 16 vCPUs (AMD EPYC, Intel Xeon).", "RPBE single point on a slab, with a search for lower electronic states, 2 runs (64 to 66 atoms): 15 to 101 s each on 16 vCPUs (AMD EPYC, Intel Xeon).", "rev-vdW-DF2 force constants of an adsorbate by finite differences in the DFT code (66 atoms): 91 s on 16 vCPUs (AMD EPYC)."]}